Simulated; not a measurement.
{"formula": "BaNb3O7N", "space_group": "Cm", "property": "electric field gradients and quadrupole couplings", "method": {"name": "r²SCAN", "program": "dft", "known_error": "In our tests on 74 crystals, 83 quadrupole couplings of various elements lay typically 10% from the measured ones, and within 25% four times in five, though small ones can be far off."}, "notes": ["The gradients are for atoms at rest. Vzz is the tensor's principal value of largest size. A coupling is the size of eQVzz/h, for the isotope's tabulated quadrupole moment Q (Stone, IAEA, INDC(NDS)-0833, 2021). A site's number counts its element's sites in the structure's order.", "The remaining notes are on the crystal's structure and ground state.", "The gap in r²SCAN is typically 20 to 30% too narrow, by our tests."], "caution": "Some of these results are doubtful; see the notes after them.", "values": {"sites": {"Ba1": {"Vzz_1e21_V_per_m2": -11.4, "asymmetry": 0.58, "isotope": "137Ba", "quadrupole_coupling_size_MHz": 65.0, "highest_NQR_line_MHz": 34.3}, "Ba2": {"Vzz_1e21_V_per_m2": -15.5, "asymmetry": 0.31, "isotope": "137Ba", "quadrupole_coupling_size_MHz": 88.7, "highest_NQR_line_MHz": 45.1}, "Nb1": {"Vzz_1e21_V_per_m2": -7.72, "asymmetry": 0.72, "Vzz_axis": "towards a neighbouring N", "isotope": "93Nb", "quadrupole_coupling_size_MHz": 59.8, "highest_NQR_line_MHz": 9.53}, "Nb2": {"Vzz_1e21_V_per_m2": 6.35, "asymmetry": 0.79, "Vzz_axis": "at 21° to its shortest bond (to O)", "isotope": "93Nb", "quadrupole_coupling_size_MHz": 49.1, "highest_NQR_line_MHz": 7.76}, "Nb3": {"Vzz_1e21_V_per_m2": -8.76, "asymmetry": 0.45, "Vzz_axis": "towards a neighbouring O", "isotope": "93Nb", "quadrupole_coupling_size_MHz": 67.8, "highest_NQR_line_MHz": 11.1}, "Nb4": {"Vzz_1e21_V_per_m2": -6.98, "asymmetry": 0.83, "Vzz_axis": "along b", "isotope": "93Nb", "quadrupole_coupling_size_MHz": 54.0, "highest_NQR_line_MHz": 8.47}, "Nb5": {"Vzz_1e21_V_per_m2": 4.67, "asymmetry": 0.68, "Vzz_axis": "towards a neighbouring O", "isotope": "93Nb", "quadrupole_coupling_size_MHz": 36.1, "highest_NQR_line_MHz": 5.79}, "Nb6": {"Vzz_1e21_V_per_m2": -1.98, "asymmetry": 0.27, "Vzz_axis": "along c", "isotope": "93Nb", "quadrupole_coupling_size_MHz": 15.3, "highest_NQR_line_MHz": 2.53}, "O1": {"Vzz_1e21_V_per_m2": 2.86, "asymmetry": 0.88, "isotope": "17O", "quadrupole_coupling_size_MHz": 1.77, "highest_NQR_line_MHz": 0.477}, "O2": {"Vzz_1e21_V_per_m2": 3.32, "asymmetry": 0.45, "isotope": "17O", "quadrupole_coupling_size_MHz": 2.05, "highest_NQR_line_MHz": 0.594}, "O3": {"Vzz_1e21_V_per_m2": -1.89, "asymmetry": 0.68, "isotope": "17O", "quadrupole_coupling_size_MHz": 1.17, "highest_NQR_line_MHz": 0.326}, "O4": {"Vzz_1e21_V_per_m2": -1.35, "asymmetry": 0.8, "isotope": "17O", "quadrupole_coupling_size_MHz": 0.836, "highest_NQR_line_MHz": 0.229}, "O5": {"Vzz_1e21_V_per_m2": 0.71, "asymmetry": 0.64, "isotope": "17O", "quadrupole_coupling_size_MHz": 0.441, "highest_NQR_line_MHz": 0.124}, "O6": {"Vzz_1e21_V_per_m2": 2.7, "asymmetry": 0.57, "isotope": "17O", "quadrupole_coupling_size_MHz": 1.67, "highest_NQR_line_MHz": 0.475}, "O7": {"Vzz_1e21_V_per_m2": 2.46, "asymmetry": 0.16, "isotope": "17O", "quadrupole_coupling_size_MHz": 1.52, "highest_NQR_line_MHz": 0.455}, "O8": {"Vzz_1e21_V_per_m2": -2.44, "asymmetry": 0.68, "isotope": "17O", "quadrupole_coupling_size_MHz": 1.51, "highest_NQR_line_MHz": 0.422}, "O9": {"Vzz_1e21_V_per_m2": 1.06, "asymmetry": 0.25, "isotope": "17O", "quadrupole_coupling_size_MHz": 0.657, "highest_NQR_line_MHz": 0.195}, "O10": {"Vzz_1e21_V_per_m2": -2.08, "asymmetry": 0.33, "isotope": "17O", "quadrupole_coupling_size_MHz": 1.29, "highest_NQR_line_MHz": 0.379}, "O11": {"Vzz_1e21_V_per_m2": -2.6, "asymmetry": 0.01, "isotope": "17O", "quadrupole_coupling_size_MHz": 1.61, "highest_NQR_line_MHz": 0.483}, "O12": {"Vzz_1e21_V_per_m2": 2.78, "asymmetry": 0.38, "isotope": "17O", "quadrupole_coupling_size_MHz": 1.72, "highest_NQR_line_MHz": 0.503}, "O13": {"Vzz_1e21_V_per_m2": -4.22, "asymmetry": 0.69, "isotope": "17O", "quadrupole_coupling_size_MHz": 2.61, "highest_NQR_line_MHz": 0.728}, "O14": {"Vzz_1e21_V_per_m2": -4.38, "asymmetry": 0.74, "isotope": "17O", "quadrupole_coupling_size_MHz": 2.71, "highest_NQR_line_MHz": 0.749}, "N1": {"Vzz_1e21_V_per_m2": -2.21, "asymmetry": 0.47, "isotope": "14N", "quadrupole_coupling_size_MHz": 1.09, "highest_NQR_line_MHz": 0.949}, "N2": {"Vzz_1e21_V_per_m2": -4.38, "asymmetry": 0.4, "isotope": "14N", "quadrupole_coupling_size_MHz": 2.17, "highest_NQR_line_MHz": 1.84}}}, "structure": {"cell": {"a": 20.885, "b": 3.845, "c": 8.994, "beta": 90.23}, "sites": [["Ba", "2a", 0, 0, 0], ["Ba", "2a", 0.0281, 0, 0.4824], ["Nb", "2a", 0.2454, 0, 0.0099], ["Nb", "2a", 0.3757, 0, 0.6977], ["Nb", "2a", 0.3804, 0, 0.3045], ["Nb", "2a", 0.6402, 0, 0.1826], ["Nb", "2a", 0.645, 0, 0.794], ["Nb", "2a", 0.7719, 0, 0.4889], ["O", "2a", 0.1654, 0, 0.8213], ["O", "2a", 0.3001, 0, 0.4921], ["O", "2a", 0.3066, 0, 0.1546], ["O", "2a", 0.3107, 0, 0.8347], ["O", "2a", 0.4296, 0, 0.4851], ["O", "2a", 0.4424, 0, 0.1679], ["O", "2a", 0.4472, 0, 0.8115], ["O", "2a", 0.5811, 0, 0.6609], ["O", "2a", 0.5932, 0, 0.9736], ["O", "2a", 0.7142, 0, 0.3418], ["O", "2a", 0.7197, 0, 0.6485], ["O", "2a", 0.7297, 0, 0.9679], ["O", "2a", 0.8572, 0, 0.3325], ["O", "2a", 0.8614, 0, 0.6444], ["N", "2a", 0.1689, 0, 0.1364], ["N", "2a", 0.5711, 0, 0.2958]], "relaxed_in": "r²SCAN", "starting_structure": "a calculated one from the Alexandria database"}, "ground_state": {"method": "r²SCAN", "program": "dft", "energy_above_hull_meV_per_atom": 101, "magnetic_order": "none"}, "notes_on_the_results": {"notes": ["By Löwdin's projections, Nb1's d orbitals hold 3.09 electrons, and dxy + dx²−y² − (dxz + dyz)/2 − dz² is −0.13, with z along the axis of Vzz; Nb3's d orbitals hold 3.07 electrons, and dxy + dx²−y² − (dxz + dyz)/2 − dz² is −0.03, with z along the axis of Vzz; Nb4's d orbitals hold 3.41 electrons, and dxy + dx²−y² − (dxz + dyz)/2 − dz² is +0.14, with z along the axis of Vzz. These counts move charge from anions to cations, so they compare only between sites with like neighbours, and to about 0.03 electron. A positive imbalance makes Vzz more positive, but uneven p orbitals, which aren't counted, often outweigh it.", "Where the asymmetry is near 1, Vzz's sign and axis say little.", "The remaining notes are on the crystal's structure and ground state.", "Another structure of this formula, one from the Materials Project in space group Cm too but with its atoms arranged differently, lies 16 meV per atom below the crystal."]}, "run_times": {"this_property": ["r²SCAN single point with electric field gradients (24 atoms, 120 k-points): 11 s on 16 vCPUs (AMD EPYC).", "r²SCAN single point (24 atoms, 120 k-points): 30 s on 16 vCPUs (Intel Xeon).", "Together these used 11 vCPU-minutes."]}}